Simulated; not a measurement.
{"formula": "BaRu2Ga2B", "space_group": "P4/mmm", "property": "plasma frequency and Fermi velocity", "method": {"name": "r²SCAN", "program": "The DFT code and BoltzTraP2 26.3.1", "known_error": "In our tests on 28 metals, its plasma frequencies missed the measured ones by 13% in the median and were mostly too high, most of all in the magnets Fe and FeSn, at 1.7 and 2.6 times the measured."}, "notes": ["BoltzTraP2 interpolated the bands from 450 irreducible k-points. The sums over the Fermi surface are at 300 K, without spin–orbit coupling. The plasma frequency is Drude's, unscreened. All electrons are taken to have one mean free path λ, which isn't calculated. Correlations that make electrons heavier are left out."], "structure": {"cell": {"a": 4.221, "c": 6.106}, "sites": [["Ba", "1a", 0, 0, 0], ["Ru", "2e", 0, 0.5, 0.5], ["Ga", "2h", 0.5, 0.5, 0.2651], ["B", "1b", 0, 0, 0.5]], "relaxed_in": "r²SCAN", "starting_structure": "a calculated one, made by putting other elements into a structure from the Materials Project or the Crystallography Open Database and relaxing it with the learned potential PET-OMat"}, "values": {"plasma_frequency_eV": 3.72, "rms_fermi_velocity_1e5_m_per_s": 4.52, "resistivity_times_mean_free_path_1e-16_ohm_m2": 16.9, "lowest_plasma_frequency_eV": 3.66, "highest_plasma_frequency_eV": 3.85, "resistivity_times_mean_free_path_along_best_axis_1e-16_ohm_m2": 16.4, "resistivity_times_mean_free_path_along_worst_axis_1e-16_ohm_m2": 17.1}, "ground_state": {"method": "r²SCAN", "program": "dft", "energy_above_hull_meV_per_atom": 0, "magnetic_order": "none"}, "notes_on_the_results": {"notes": ["The plasma frequency is 3.66 eV in the ab plane and 3.85 along c, with a root mean square of 3.72. On their own k-mesh, these sums have 0.47 states per eV and atom at the Fermi level.", "The resistivity times λ is 17.1 × 10⁻¹⁶ Ω m² in the ab plane and 16.4 along c, with a harmonic mean of 16.9."]}, "run_times": {"this_property": ["r²SCAN single point with band energies, 4 runs (6 atoms, 392 k-points): from 13 s (bands at 75 k-points) to 20 s (bands at 320 k-points) on 4 vCPUs (AMD EPYC), summing to 68 s.", "r²SCAN single point with band energies (6 atoms, 392 k-points, bands at 450 k-points): 9 s on 16 vCPUs (AMD EPYC).", "BoltzTraP2, band interpolation and Boltzmann transport, 3 runs (6 atoms, 4 bands): from 4 s (75 irreducible k-points) to 6 s (180 irreducible k-points) on 4 vCPUs (AMD EPYC), summing to 14 s.", "Together these used 7.9 vCPU-minutes."]}}